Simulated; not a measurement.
{"series": "Ions by the loss of X from RuF2X, in the gas", "what_changes": "the ligand X", "about": "These values are gathered from the members' own records, and the series may have further members that aren't given here. A pair of members is compared in the methods that have both. The methods disagree on it if two put it in opposite orders, each by more than any stated margin, and it's otherwise too close to tell if one is within that margin. Signs are counted likewise. A percentage is null where the mean size is within the margin. Agreement between methods doesn't show that they're right.", "quantities": [{"quantity": "the threshold at 0 K of dissociative attachment, with the electron on what is lost, in eV", "methods_and_checks": ["A threshold is the least energy that an electron has to bring for the parts at rest, with no barrier or resonance calculated, and a negative one means that the step gives out energy. Single points in PySCF, in a triple-zeta basis with diffuse functions (quadruple zeta for CCSD(T)), on ωB97X-D3(BJ) structures, with a shared spin–orbit shift and, unless the value is vertical, zero-point energy. A member may never have been made. Each ion has the lowest form that any start reached. Other isomers weren't searched for, and may lie lower. Thresholds of attachment aren't checked against measurements."], "members": [{"member": "e⁻ + RuHF2 → RuF2 + H⁻ (X = H)", "ωB97M-V": 1.55, "PBE0-D3(BJ)": 1.69, "r²SCAN-D4": 1.8, "B2GP-PLYP-D3(BJ)": 1.71, "CCSD(T)": 1.59}, {"member": "e⁻ + RuMeF2 → RuF2 + CH3⁻ (X = Me)", "ωB97M-V": 1.92, "PBE0-D3(BJ)": 2.08, "r²SCAN-D4": 2.19, "B2GP-PLYP-D3(BJ)": 2.01, "CCSD(T)": 1.94}, {"member": "e⁻ + RuF3 → RuF2 + F⁻ (X = F)", "ωB97M-V": -0.14, "PBE0-D3(BJ)": -0.05, "r²SCAN-D4": 0.2, "B2GP-PLYP-D3(BJ)": -0.25, "CCSD(T)": -0.24}, {"member": "e⁻ + RuF2Cl → RuF2 + Cl⁻ (X = Cl)", "ωB97M-V": -1.16, "PBE0-D3(BJ)": -1.0, "r²SCAN-D4": -0.81, "B2GP-PLYP-D3(BJ)": -1.13, "CCSD(T)": -1.18}, {"member": "e⁻ + RuF2(NH2) → RuF2 + NH2⁻ (X = NH2, amido)", "note": "The methods disagree on the spin of RuF2(NH2): the quartet is lower in PBE0-D3(BJ) and r²SCAN-D4, by up to 0.06 eV. The relaxed RuF2(NH2) is taken as the doublet in every method.", "ωB97M-V": 1.47, "PBE0-D3(BJ)": 1.53, "r²SCAN-D4": 1.63, "B2GP-PLYP-D3(BJ)": 1.45, "CCSD(T)": 1.34}, {"member": "e⁻ + RuF2(OH) → RuF2 + OH⁻ (X = OH, hydroxo)", "ωB97M-V": 0.71, "PBE0-D3(BJ)": 0.85, "r²SCAN-D4": 1.06, "B2GP-PLYP-D3(BJ)": 0.66, "CCSD(T)": 0.62}], "agreement": {"margin": 0.05, "all methods": {"on_each_member's_sign": {"agree": 5, "disagree": 1}, "on_each_pair's_order": {"agree": 15, "disagree": 0}}, "PBE0-D3(BJ) against ωB97M-V": {"on_each_member's_sign": {"agree": 5, "disagree": 0, "too_close_to_tell": 1}, "on_each_pair's_order": {"agree": 15, "disagree": 0}, "mean_difference": 0.125, "mean_absolute_difference_as_percent_of_the_mean_size": 10.8, "mean_absolute_difference_in_changes_between_members_as_percent_of_their_mean_size": 3.3}, "r²SCAN-D4 against ωB97M-V": {"on_each_member's_sign": {"agree": 5, "disagree": 1}, "on_each_pair's_order": {"agree": 15, "disagree": 0}, "mean_difference": 0.287, "mean_absolute_difference_as_percent_of_the_mean_size": 24.7, "mean_absolute_difference_in_changes_between_members_as_percent_of_their_mean_size": 6.2}, "B2GP-PLYP-D3(BJ) against ωB97M-V": {"on_each_member's_sign": {"agree": 6, "disagree": 0}, "on_each_pair's_order": {"agree": 15, "disagree": 0}, "mean_difference": 0.0167, "mean_absolute_difference_as_percent_of_the_mean_size": 6.6, "mean_absolute_difference_in_changes_between_members_as_percent_of_their_mean_size": 8.6}, "CCSD(T) against ωB97M-V": {"on_each_member's_sign": {"agree": 6, "disagree": 0}, "on_each_pair's_order": {"agree": 15, "disagree": 0}, "mean_difference": -0.0467, "mean_absolute_difference_as_percent_of_the_mean_size": 5.8, "mean_absolute_difference_in_changes_between_members_as_percent_of_their_mean_size": 6.0}}}, {"quantity": "the threshold at 0 K of dissociative ionisation, in eV", "methods_and_checks": ["A threshold is the least energy that an electron has to bring for the parts at rest, with no barrier or resonance calculated, and a negative one means that the step gives out energy. Single points in PySCF, in a triple-zeta basis with diffuse functions (quadruple zeta for CCSD(T)), on ωB97X-D3(BJ) structures, with a shared spin–orbit shift and, unless the value is vertical, zero-point energy. A member may never have been made. Each ion has the lowest form that any start reached. Other isomers weren't searched for, and may lie lower. The check that follows covers only the members that are marked as within it. On 16 measured thresholds of dissociative ionisation (of halomethanes, three hydrides and three carbonyls), ωB97M-V is off by a mean of 0.25 eV (2.1%), which passes the limit of 3% that was set beforehand, as do its trends."], "members": [{"member": "e⁻ + RuHF2 → RuF2⁺ + H + 2 e⁻ (X = H)", "ωB97M-V": 12.6, "PBE0-D3(BJ)": 12.58, "r²SCAN-D4": 12.69, "B2GP-PLYP-D3(BJ)": 12.62, "CCSD(T)": 12.8}, {"member": "e⁻ + RuMeF2 → RuF2⁺ + CH3 + 2 e⁻ (X = Me)", "ωB97M-V": 12.27, "PBE0-D3(BJ)": 12.32, "r²SCAN-D4": 12.27, "B2GP-PLYP-D3(BJ)": 12.36, "CCSD(T)": 12.48}, {"member": "e⁻ + RuF3 → RuF2⁺ + F + 2 e⁻ (X = F)", "ωB97M-V": 13.48, "PBE0-D3(BJ)": 13.48, "r²SCAN-D4": 13.7, "B2GP-PLYP-D3(BJ)": 13.51, "CCSD(T)": 13.6}, {"member": "e⁻ + RuF2Cl → RuF2⁺ + Cl + 2 e⁻ (X = Cl)", "ωB97M-V": 12.72, "PBE0-D3(BJ)": 12.83, "r²SCAN-D4": 12.97, "B2GP-PLYP-D3(BJ)": 12.78, "CCSD(T)": 12.84}, {"member": "e⁻ + RuF2(NH2) → RuF2⁺ + NH2 + 2 e⁻ (X = NH2, amido)", "note": "The methods disagree on the spin of RuF2(NH2): the quartet is lower in PBE0-D3(BJ) and r²SCAN-D4, by up to 0.06 eV. The relaxed RuF2(NH2) is taken as the doublet in every method.", "ωB97M-V": 12.43, "PBE0-D3(BJ)": 12.38, "r²SCAN-D4": 12.37, "B2GP-PLYP-D3(BJ)": 12.5, "CCSD(T)": 12.55}, {"member": "e⁻ + RuF2(OH) → RuF2⁺ + OH + 2 e⁻ (X = OH, hydroxo)", "ωB97M-V": 12.7, "PBE0-D3(BJ)": 12.73, "r²SCAN-D4": 12.89, "B2GP-PLYP-D3(BJ)": 12.79, "CCSD(T)": 12.89}], "agreement": {"margin": 0.05, "all methods": {"on_each_member's_sign": {"agree": 6, "disagree": 0}, "on_each_pair's_order": {"agree": 13, "disagree": 0, "too_close_to_tell": 2}}, "PBE0-D3(BJ) against ωB97M-V": {"on_each_member's_sign": {"agree": 6, "disagree": 0}, "on_each_pair's_order": {"agree": 14, "disagree": 0, "too_close_to_tell": 1}, "mean_difference": 0.02, "mean_absolute_difference_as_percent_of_the_mean_size": 0.3, "mean_absolute_difference_in_changes_between_members_as_percent_of_their_mean_size": 14.8}, "r²SCAN-D4 against ωB97M-V": {"on_each_member's_sign": {"agree": 6, "disagree": 0}, "on_each_pair's_order": {"agree": 14, "disagree": 0, "too_close_to_tell": 1}, "mean_difference": 0.115, "mean_absolute_difference_as_percent_of_the_mean_size": 1.1, "mean_absolute_difference_in_changes_between_members_as_percent_of_their_mean_size": 32.9}, "B2GP-PLYP-D3(BJ) against ωB97M-V": {"on_each_member's_sign": {"agree": 6, "disagree": 0}, "on_each_pair's_order": {"agree": 14, "disagree": 0, "too_close_to_tell": 1}, "mean_difference": 0.06, "mean_absolute_difference_as_percent_of_the_mean_size": 0.5, "mean_absolute_difference_in_changes_between_members_as_percent_of_their_mean_size": 7.7}, "CCSD(T) against ωB97M-V": {"on_each_member's_sign": {"agree": 6, "disagree": 0}, "on_each_pair's_order": {"agree": 13, "disagree": 0, "too_close_to_tell": 2}, "mean_difference": 0.16, "mean_absolute_difference_as_percent_of_the_mean_size": 1.3, "mean_absolute_difference_in_changes_between_members_as_percent_of_their_mean_size": 10.8}}}, {"quantity": "the threshold at 0 K of dissociative attachment, with the electron on what remains, in eV", "methods_and_checks": ["A threshold is the least energy that an electron has to bring for the parts at rest, with no barrier or resonance calculated, and a negative one means that the step gives out energy. Single points in PySCF, in a triple-zeta basis with diffuse functions (quadruple zeta for CCSD(T)), on ωB97X-D3(BJ) structures, with a shared spin–orbit shift and, unless the value is vertical, zero-point energy. A member may never have been made. Each ion has the lowest form that any start reached. Other isomers weren't searched for, and may lie lower. Thresholds of attachment aren't checked against measurements."], "members": [{"member": "e⁻ + RuHF2 → RuF2⁻ + H (X = H)", "ωB97M-V": 0.29, "PBE0-D3(BJ)": 0.45, "r²SCAN-D4": 0.6, "B2GP-PLYP-D3(BJ)": 0.22, "CCSD(T)": 0.3}, {"member": "e⁻ + RuMeF2 → RuF2⁻ + CH3 (X = Me)", "ωB97M-V": -0.04, "PBE0-D3(BJ)": 0.19, "r²SCAN-D4": 0.18, "B2GP-PLYP-D3(BJ)": -0.03, "CCSD(T)": -0.02}, {"member": "e⁻ + RuF3 → RuF2⁻ + F (X = F)", "ωB97M-V": 1.18, "PBE0-D3(BJ)": 1.34, "r²SCAN-D4": 1.61, "B2GP-PLYP-D3(BJ)": 1.11, "CCSD(T)": 1.1}, {"member": "e⁻ + RuF2Cl → RuF2⁻ + Cl (X = Cl)", "ωB97M-V": 0.41, "PBE0-D3(BJ)": 0.7, "r²SCAN-D4": 0.88, "B2GP-PLYP-D3(BJ)": 0.38, "CCSD(T)": 0.34}, {"member": "e⁻ + RuF2(NH2) → RuF2⁻ + NH2 (X = NH2, amido)", "note": "The methods disagree on the spin of RuF2(NH2): the quartet is lower in PBE0-D3(BJ) and r²SCAN-D4, by up to 0.06 eV. The relaxed RuF2(NH2) is taken as the doublet in every method.", "ωB97M-V": 0.13, "PBE0-D3(BJ)": 0.25, "r²SCAN-D4": 0.28, "B2GP-PLYP-D3(BJ)": 0.1, "CCSD(T)": 0.05}, {"member": "e⁻ + RuF2(OH) → RuF2⁻ + OH (X = OH, hydroxo)", "ωB97M-V": 0.39, "PBE0-D3(BJ)": 0.6, "r²SCAN-D4": 0.8, "B2GP-PLYP-D3(BJ)": 0.4, "CCSD(T)": 0.39}], "agreement": {"margin": 0.05, "all methods": {"on_each_member's_sign": {"agree": 4, "disagree": 0, "too_close_to_tell": 2}, "on_each_pair's_order": {"agree": 13, "disagree": 0, "too_close_to_tell": 2}}, "PBE0-D3(BJ) against ωB97M-V": {"on_each_member's_sign": {"agree": 5, "disagree": 0, "too_close_to_tell": 1}, "on_each_pair's_order": {"agree": 14, "disagree": 0, "too_close_to_tell": 1}, "mean_difference": 0.195, "mean_absolute_difference_as_percent_of_the_mean_size": 48.0, "mean_absolute_difference_in_changes_between_members_as_percent_of_their_mean_size": 15.8}, "r²SCAN-D4 against ωB97M-V": {"on_each_member's_sign": {"agree": 5, "disagree": 0, "too_close_to_tell": 1}, "on_each_pair's_order": {"agree": 14, "disagree": 0, "too_close_to_tell": 1}, "mean_difference": 0.332, "mean_absolute_difference_as_percent_of_the_mean_size": 81.6, "mean_absolute_difference_in_changes_between_members_as_percent_of_their_mean_size": 33.1}, "B2GP-PLYP-D3(BJ) against ωB97M-V": {"on_each_member's_sign": {"agree": 5, "disagree": 0, "too_close_to_tell": 1}, "on_each_pair's_order": {"agree": 14, "disagree": 0, "too_close_to_tell": 1}, "mean_difference": -0.03, "mean_absolute_difference_as_percent_of_the_mean_size": 9.0, "mean_absolute_difference_in_changes_between_members_as_percent_of_their_mean_size": 9.1}, "CCSD(T) against ωB97M-V": {"on_each_member's_sign": {"agree": 4, "disagree": 0, "too_close_to_tell": 2}, "on_each_pair's_order": {"agree": 13, "disagree": 0, "too_close_to_tell": 2}, "mean_difference": -0.0333, "mean_absolute_difference_as_percent_of_the_mean_size": 10.7, "mean_absolute_difference_in_changes_between_members_as_percent_of_their_mean_size": 11.9}}}]}